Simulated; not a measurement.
{"formula": "CaP", "space_group": "P-6m2", "property": "Bader charges", "method": {"name": "r²SCAN, with Bader's analysis of the density", "program": "our DFT code", "known_error": "In our tests on over 100 crystals, our DFT code's and VASP's mean charges of an element differed by 0.01 e in the median, and by about 0.3 e at most, in perchlorates, where our DFT code's match a calculation with all the electrons."}, "notes": ["Sites are numbered by element in the order of the structure's list, and are given only where an element's atoms differ by 0.05 e or more.", "A Bader charge is not an oxidation state: in a salt it's usually smaller, and in an alloy it also counts how the atoms share the space.", "Our own script averages the atoms' charges, and gives any maximum of the density on a bond between two like atoms of a non-metal or metalloid to those atoms."], "structure": {"cell": {"a": 4.469, "c": 5.609}, "sites": [["Ca", "1a", 0, 0, 0], ["Ca", "1d", "1/3", "2/3", 0.5], ["P", "2i", "2/3", "1/3", 0.2093]], "relaxed_in": "r²SCAN", "starting_structure": "a calculated one from the Alexandria database"}, "values": {"mean_charges_e": {"Ca": 1.42, "P": -1.42}, "charges_of_unlike_sites_e": {"Ca1": 1.39, "Ca2": 1.45}, "mean_basin_volumes_Å3": {"Ca": 14.5, "P": 34.1}}, "ground_state": {"method": "r²SCAN", "program": "our DFT code", "energy_above_hull_meV_per_atom": 42, "magnetic_order": "none"}, "notes_on_the_results": {"notes": ["The remaining notes are on the crystal's structure and ground state.", "The crystal lies 42 meV per atom above another structure of this formula, one from the Materials Project in space group P-62m.", "At its size, the gap in r²SCAN is typically 20 to 40% too narrow, by our tests, and can be under half the real one."]}, "run_times": {"this_property": ["Our DFT code, r²SCAN single point with Bader charges (4 atoms, 567 k-points): 6 s on 4 vCPUs (AMD EPYC)."]}}